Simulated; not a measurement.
{"formula": "CdSnAs2", "space_group": "I-42d", "property": "the electronic and static permittivities, Born charges and optical vibrations at Γ", "method": {"name": "the dielectric response, starting from the crystal as relaxed in HSEsol", "program": "our DFT code", "as_run": ["Our DFT code calculated the response to a field and the vibrations at Γ by perturbation theory in HSEsol, for the relaxed crystal. The force constants come from a coarser k-mesh than usual, on which soft polar vibrations come out too soft."], "in_general": "Perturbation theory gives the electronic permittivity and, except in most magnets, the Born charges. Where it can't take the ground state's functional, another stands in. Harmonic vibrations give the ions' part. Against measurements, r²SCAN's electronic permittivity was typically 5% off (HSE06's 2%), at worst 31% high or 66% low, and the top frequency 3%. Across 120 crystals, r²SCAN's static permittivity was typically 4% off below 20, and 21% above. Our DFT code gives the electrons' response and force constants. A repeat uses VASP. Our own scripts take slopes where runs give only forces or Berry phases, impose symmetry and sum rules, find the modes, and apply Gonze and Lee's formulas."}, "caution": "Some of these results are doubtful; see the notes after them.", "values": {"electronic_permittivity": null, "static_permittivity": null, "refractive_index": null, "birefringence": null, "lowest_optical_vibration_at_Γ_in_cm⁻¹": null, "highest_vibration_at_Γ_without_the_longitudinal_shift_in_cm⁻¹": null, "highest_vibration_at_Γ_with_the_longitudinal_shift_in_cm⁻¹": null}, "structure": {"cell": {"a": 6.079, "c": 11.908}, "sites": [["Cd", "4a", 0, 0, 0], ["Sn", "4b", 0, 0, 0.5], ["As", "8d", 0.2543, 0.25, 0.125]], "relaxed_in": "HSEsol", "starting_structure": "a calculated one from the Materials Project"}, "notes_on_the_results": {"notes": ["Our DFT code calculated the response to a field and the vibrations at Γ by perturbation theory in HSEsol, for the relaxed crystal. The force constants come from a coarser k-mesh than usual, on which soft polar vibrations come out too soft.", "This tool's values are printed only as calculated, and are too unsure to count as results. The response to a field didn't converge with the k-points of our usual mesh, and no finer one was run. In HSEsol the least direct gap is under our limit of 0.3 eV, below which the response to a field may not be converged.", "Electronic permittivity ε∞, with the ions held: 11.89 in the plane of a and b and 13.64 along c, with a mean of 12.47. Well below the gap and above the vibrations, the mean gives a refractive index of 3.531, and the birefringence is 0.246, with the higher index for a field along c.", "Born charges in e, as means over directions: Cd +2.33, Sn +2.28, As −2.31.", "Static permittivity, with the ions free and the cell held: 14.4 in the plane of a and b and 16.1 along c, with a mean of 14.9. Of the 2.46 that the ions add to the mean, 0.60 comes from the vibration at 202 cm⁻¹ (kinetic energy 69% As and 27% Cd), 0.49 from that at 225 cm⁻¹ (60% As and 36% Sn) and 0.45 from that at 234 cm⁻¹ (64% As and 36% Sn). The lowest vibration that adds 0.1 or more is at 140 cm⁻¹ (57% Cd and 36% Sn), and adds 0.28. The polar vibrations' mean frequency, weighted by what each adds and taken over inverse squares, is 199 cm⁻¹. That leaves out those under 140 cm⁻¹, which together add only 0.07.", "Optical vibrations at Γ, without the longitudinal shift, in cm⁻¹: 47* (×2), 63*, 69, 79* (×2), 140* (×2), 166, 182, 187, 198* (×2), 201, 202*, 225* (×2), 229, 234* (×2), 239*. Those marked * are infrared-active. The lowest one's kinetic energy is 58% Cd, 29% As and 13% Sn, and the highest one's 69% As and 31% Sn. With the field that a long polar wave brings, the highest frequency in any direction is 245 cm⁻¹, and that vibration's kinetic energy is 59% As and 37% Sn."], "on_the_method": {"caveats": ["This tool's values are printed only as calculated, and are too unsure to count as results."]}}, "run_times": {"this_calculation": ["Our DFT code, HSEsol DFPT Γ-point phonons with their ground state (8 atoms, 3×3×3 k-mesh): 4.5 min on 16 vCPUs (AMD EPYC).", "Our DFT code, HSEsol single point (8 atoms, 36 k-points): 34 s on 16 vCPUs (AMD EPYC).", "Our DFT code, HSEsol DFPT permittivity and Born charges with their ground state (8 atoms, 36 k-points): 9.6 min on 16 vCPUs (AMD EPYC).", "Together these used 3.9 vCPU-hours."]}}